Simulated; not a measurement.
{"formula": "NbRhGe", "space_group": "F-43m", "property": "point defect", "of": {"defect": "N on Ge's site"}, "method": {"name": "r²SCAN supercell at one k-point, searched from several starting structures in PBEsol, corrected for its size, and set against HSE06's band edges", "program": "VASP 6.6.1, with our DFT code for the band edges and the permittivity, and pydefect 0.10.1 for the correction"}, "notes": ["N₂ is taken as no richer than at 1000 K and 1 bar, and all else is at 0 K.", "Each charge's spin was chosen at a k-point that splits degenerate levels, and in PBEsol unless another came close there, so a higher one may be the true one. Only the nearest neighbours are listed, so longer bonds may be left out.", "The remaining notes are on the crystal's structure and ground state.", "In an intermetallic compound, boride, carbide or silicide of a transition metal, the gap in r²SCAN can be too wide as well as too narrow."], "caution": "Some of these results are doubtful; see the notes after them.", "structure": {"cell": {"a": 5.94}, "sites": [["Nb", "4a", 0, 0, 0], ["Rh", "4c", 0.25, 0.25, 0.25], ["Ge", "4b", 0.5, 0.5, 0.5]], "relaxed_in": "r²SCAN", "starting_structure": "a guess, made by putting other elements into a known structure and scaling its cell"}, "values": {"host_band_gap_eV": 1.34, "stable_charges": [1, -1, -2], "further_charges_may_be_stable": true, "transition_levels": [{"charges": "+1/-1", "above_valence_band_eV": null, "below_conduction_band_eV": null}, {"charges": "-1/-2", "above_valence_band_eV": null, "below_conduction_band_eV": null}], "formation_energy_with_fermi_level_at_valence_band_top_eV": {"+1": 4.62, "0": 5.84, "-1": null, "-2": null}, "formation_energy_with_fermi_level_in_mid_gap_eV": 5.29, "growth_for_these_energies": {"favours_the_defect": "most", "chemical_potentials_from_elements_at_0_K_eV": {"N": -1.79, "Ge": -0.63}, "in_equilibrium_with": ["solid RhGe from the Materials Project", "solid NbRh₃ from the Materials Project", "solid NbN from the Materials Project"]}, "unpaired_electrons": {"+1": 0, "-1": null, "-2": 1}}, "ground_state": {"method": "r²SCAN", "program": "our DFT code", "energy_above_hull_meV_per_atom": 7, "magnetic_order": "none"}, "notes_on_the_results": {"notes": ["Charges from +1 to −3 were calculated, in a supercell of 48 atoms whose images lie 10.3 Å apart. There, at one mean-value k-point, away from Γ, VASP relaxed 21 defect structures with PBEsol, and then, with r²SCAN, the best at each charge that the defect held. A relaxation stops, often at its first step in the second functional, once it is predicted to gain under 4 meV more in the first or 8 meV in the second, and that gain is counted. One that runs out of steps may have up to 50 meV left. The size correction (after Kumagai and Oba) uses a static permittivity of 29.", "Aligned by the mean electrostatic potential, HSE06's valence-band top lies 0.30 eV below r²SCAN's, and its conduction-band bottom 0.17 eV above r²SCAN's, whose gap is 0.87 eV with the supercell's settings. Unless it is said below, a deep level stays put while those edges move, so its depth changes by that edge's shift.", "It isn't clear whether one of its orbitals shifts with a band edge from r²SCAN to HSE06, which leaves its level (−2/−3) unsettled.", "At a charge of +1, it has 4 Rh at 2.49 Å and 6 Nb at 2.93 to 2.96 Å, where Ge had 4 Rh at 2.57 Å and 6 Nb at 2.97 Å. At a charge of −1, it has 3 Nb at 2.01 to 2.94 Å and 2 Rh at 2.12 to 2.66 Å, where Ge had 4 Rh at 2.57 Å and 6 Nb at 2.97 Å (of which 3 Nb are now 3.67 to 4.18 Å away and 2 Rh are now 2.86 to 3.96 Å away), and lies 1.4 Å off the site. At a charge of −2, with one unpaired electron and 62% of the atoms' spin on five Nb, it has 3 Nb at 2.03 to 2.97 Å and 1 Rh at 2.07 Å, where Ge had 4 Rh at 2.57 Å and 6 Nb at 2.97 Å (of which 3 Nb are now 3.73 to 4.21 Å away and 3 Rh are now 2.90 to 4.08 Å away), and lies 1.6 Å off the site. At a charge of −3, it has 3 Nb at 2.02 to 2.89 Å and 1 Rh at 2.07 Å, where Ge had 4 Rh at 2.57 Å and 6 Nb at 2.97 Å (of which 3 Nb are now 3.74 to 4.22 Å away and 3 Rh are now 2.94 to 4.09 Å away), and lies 1.6 Å off the site.", "At a charge of −1 the defect can capture a hole from the valence-band top, which frees 0.91 eV. Its luminescence isn't settled, since its level (0/−1) turns on whether one of its orbitals moves with a band edge, which is in doubt, so these numbers are only for information. The atoms then move, by 6.8 amu^½ Å in mass-weighted distance, and give 0.01 eV to phonons, so the emission peaks at 0.90 eV. They relax too little within the cell for the phonons' energy to be told from noise, but by a classical estimate the band is 0.05 eV wide at half its height at 300 K. The two states' parabolas cross 20.2 eV up, which is the classical barrier to capture without light. Any error in HSE06's gap passes into these energies. This capture is at the level (0/−1), 0.91 eV above the valence-band top and 0.43 eV below the conduction-band bottom. That isn't among the levels above, since the state at a charge of 0 misses being stable by 0.16 eV where it comes nearest. In that state, with one unpaired electron and 63% of the atoms' spin on four Nb, it has 4 Rh at 2.49 Å and 6 Nb at 2.94 to 2.98 Å, where Ge had 4 Rh at 2.57 Å and 6 Nb at 2.97 Å.", "The spin isn't settled, since with two unpaired electrons the charge of −1 lies only about 0.03 eV higher than with none. This method has missed carriers that trap themselves on low-spin Co in its oxides, so it may miss one on Rh here, and a level near a band edge may in truth be deeper.", "The energy at a charge of −3 turns on whether one of its orbitals shifts with a band edge from r²SCAN to HSE06, so neither that nor its levels are settled. Whether a charge more negative than −2 is stable isn't known, since that turns on an energy that this method can't give.", "These numbers aren't settled, and are only for information. With the Fermi level at the valence-band top, the formation energy came out at 6.75 eV at a charge of −1, 7.84 eV at −2 and 9.00 eV at −3. Counted from the valence-band top, the runs put the level (+1/−1) at 1.06 eV, the level (−1/−2) at 1.09 eV and the level (−2/−3) at 1.16 eV.", "The remaining notes are on the crystal's structure and ground state.", "The crystal lies 7 meV per atom above another structure of this formula, one from the Materials Project in space group Pnma."], "on_the_method": {"known_error": "Twenty donors' levels were 0.15 eV from measured ones on average, but the seven deeper than 0.1 eV were 0.4 off and the worst 1.4; formation energies were 0.5 eV off for Schottky and Frenkel pairs, nearly all in halides, and a like calculation of neutral oxygen vacancies was 0.8 eV off."}}, "run_times": {"this_property": ["Our DFT code, r²SCAN single point (3 atoms, 6×6×6 k-mesh): 5 s on 4 vCPUs (Intel Xeon).", "Our DFT code, HSE06 single point with band energies (3 atoms, 7×7×7 k-mesh, bands at 3 k-points): 23 s on 16 vCPUs (Intel Xeon).", "Our DFT code, r²SCAN single point with band energies (3 atoms, 7×7×7 k-mesh, bands at 4 k-points): 6 s on 4 vCPUs (Intel Xeon).", "Our DFT code, r²SCAN DFPT Γ-point phonons, permittivity and Born charges with their ground state (3 atoms, 432 k-points, 1,024-point k-mesh for the density and further k-points of its own for the field's response): 32 s on 4 vCPUs (Intel Xeon).", "pydefect, finite-size charge corrections, 24 runs: 2 to 3 s each on 4 vCPUs (AMD EPYC), summing to 58 s.", "Its runs, timed or not, include those on the perfect crystal, and any on an element, but not those behind its hull of competing phases."]}}